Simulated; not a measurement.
{"material": "ZrO2 with Sn on 6.25% of the cation sites, as a (111) film at -2% biaxial strain", "series": ["ZrO2 with 2 X on cation sites, in a cell of 32 formula units, as a (111) film at -2% strain: the element X changes", "Fluorite oxides with 2 Sn on cation sites, in a cell of 32 formula units, as a (111) film at -2% strain: the host changes", "ZrO2 with 2 Sn on cation sites, in a cell of 32 formula units, as a (111) film: the strain changes"], "method": "Plane-wave PAW DFT in our DFT code, with static nuclei, in a neutral periodic cell of 32 formula units, Zr30Sn2O64. Structures were searched with the learned potential PET-MAD, which also proposed the steps, and relaxed on r²SCAN+rVV10's forces at the k-point (¼, ¼, ¼). Values in r²SCAN, PBEsol and LDA are each relaxed again in that functional, on its own lattice, and HSE06's are single points on the r²SCAN+rVV10 structures. Energies, gaps and charges are taken on four k-points that include Γ, after a search for lower electronic states, which also tries spin in the main method, and in the others if the gap is narrow. A gap is between the last filled and the first empty level there, a defect's included. The smooth cutoff is centred at 570 eV, or 510 eV in HSE06. The film is a bulk cell with no surfaces, whose plane is held at this strain from the same composition's stress-free polar phase (positive is tensile). It can stretch and shear out of that plane. The polar phase's long axis is a, its polar and spacer layers alternate along b, and its polar axis is c. Space groups are those of the pure oxides. The starting state was tested for a plateau by relaxing its atoms further, towards 0.001 eV/Å, and then its cell if they moved, and any fall of over 0.5 meV per formula unit was kept. The reversed states and any minimum on a route weren't tested so. The cations are in one fixed quasi-random arrangement. Coordinations are Hoppe's effective ones, with their weighted bond lengths. The dopants' and vacancies' sites aren't searched again in the reversed state, so it can differ in energy. Uniform reversal is a climbing elastic band on which the rows of anions along c are held in step, as is the ions' net shift along a and b. The atoms are otherwise free. A barrier is its top over the starting state. That top wasn't tested for a second unstable direction, so a lower way may lie beside it. The polarisation is half the charge that a reversal moves along c, by Berry phases. Those phases, and the images' and the reversed state's energies, are at (¼, ¼, ¼). The steepest slope is the field along c at which the band's own path would run downhill throughout. Nothing is relaxed in a field, so it only estimates the intrinsic coercive field. Real films switch by nuclei and moving walls, at lower fields. The free path holds no atoms, and its barrier depends on the cell's size. It was searched with PET-MAD, on which its way between the saddles rests. The other methods have only the saddle that is highest in the main one.", "known_errors": ["The checks against measurements give mean differences, for r²SCAN+rVV10 unless another method is named. Our marks were set beforehand. A value's is in brackets, and changes between compositions or stresses have to be within 50% of their size, with 80% going the right way.", "The polarisation by the tetragonal route, against spontaneous ones inferred from Y-doped HfO2 films: 12% off on 3 values (mark 20%). This met our marks.", "That polarisation, against √3 times the remanent one of (111) HfO2 films with Ce, Y or Zr: 2.1 times as large on 5 values (mark 20%); the changes are 46% off; 2 of 2 go the right way. This missed our marks. A remanent value counts only the part of a film that is polar and switches.", "The steepest slope of a uniform reversal's energy against its polarisation, on the route where it's least, against the coercive fields along c of (111) HfO2 films with Ce, Y or Zr: 7.7 times as large on 5 values (mark 50%). This missed our marks. Films switch by nuclei and moving walls.", "Barriers have no measured values. Other dopants weren't checked, nor the effects of vacancies or strain.", "VASP's r²SCAN+rVV10 differs by 4% on 22 barriers (of 74 meV per formula unit on average).", "In undoped crystals, on 24 barriers (of 106 meV per formula unit on average), the differences from the RPA are 5% for r²SCAN+rVV10, 7% for r²SCAN, 5% for PBEsol, 9% for LDA and 12% for HSE06.", "The free path is searched twice, the second time harder, and the lower sound one is kept. ", "Our DFT code warns that the Berry phases' mesh is coarse, but 2×2×4 k-points changed 15 polarisations by 0.3% at most.", "Another quasi-random arrangement of the dopants changed 48 uniform barriers by 11% on average, and 37 meV per formula unit at most."], "starting_state": {"r²SCAN+rVV10": {"a_b_c_A": [5.227, 5.019, 5.047], "angles_deg": [88.6, 88.6, 88.7], "volume_per_cation_site_A3": 33.07, "by_element": {"Sn": {"coordination": 6.7, "bond_A": 2.111, "bader_charge_e": 2.61}, "Zr": {"coordination": 6.8, "bond_A": 2.132, "bader_charge_e": 2.69}, "O": {"bond_A": 2.13, "bader_charge_e": -1.34}}, "mean_anion_shifts_from_fluorite_A": {"tetragonal_along_a": 0.354, "polar_along_c": 0.301, "antipolar_along_c": 0.299}, "mean_stress_in_the_plane_GPa": -8.3}, "gap_eV": {"r²SCAN+rVV10": 4.29, "HSE06": 5.39}}, "uniform_reversal": {"by the tetragonal structure": {"motion": "The threefold oxygens go back through their fluorite sites, and the same layers end polar.", "barrier_meV_per_formula_unit": {"r²SCAN+rVV10": 34.5, "r²SCAN": 35.8, "HSE06": 27.4}, "polarisation_uC_per_cm2": {"r²SCAN+rVV10": 56.7, "r²SCAN": 54.3, "PBEsol": 57.0, "LDA": 59.2}, "steepest_slope_as_a_field_there_and_back_MV_per_cm": {"r²SCAN+rVV10": [9.5, 7.2], "r²SCAN": [9.4, 9.5], "LDA": [10.0, 9.6]}, "reversed_state's_energy_meV_per_formula_unit": {"r²SCAN+rVV10": -3.2, "r²SCAN": -3.7, "PBEsol": -3.1, "LDA": -2.9}, "no_field": "In PBEsol the band takes another way, or is too irregular for one.", "r²SCAN+rVV10": {"tetragonal_minimum": "yes", "polarisation_normal_to_the_film_uC_per_cm2": 33.8, "anions'_mean_travel_against_the_cations_A": 0.595, "effective_charge_of_an_anion_over_that_travel_e": -1.97, "images": {"charge_switched_uC_per_cm2": [0.0, 7.9, 16.8, 27.7, 36.6, 46.9, 57.6, 68.1, 78.6, 86.0, 97.3, 105.7, 113.4], "energy_meV_per_formula_unit": [0.0, 8.0, 24.8, 34.7, 28.3, 13.5, 4.1, 10.3, 20.8, 23.6, 14.6, 2.5, -3.2], "largest_force_left_eV_per_A": 0.03}}, "top": {"r²SCAN+rVV10": {"a_b_c_A": [5.244, 5.052, 5.074], "angles_deg": [87.9, 88.2, 88.1], "volume_per_cation_site_A3": 33.55, "by_element": {"Sn": {"coordination": 5.6, "bond_A": 2.065, "bader_charge_e": 2.6}, "Zr": {"coordination": 6.3, "bond_A": 2.125, "bader_charge_e": 2.69}, "O": {"coordination": 3.2, "bond_A": 2.122, "bader_charge_e": -1.34}}, "mean_anion_shifts_from_fluorite_A": {"tetragonal_along_a": 0.317, "polar_along_c": 0.15, "antipolar_along_c": 0.119}, "mean_stress_in_the_plane_GPa": -6.3}, "gap_eV": {"r²SCAN+rVV10": 4.44, "HSE06": 5.54}}}, "with the layers changing roles": {"motion": "The spacer layers turn polar as the polar ones turn into spacers. Halfway is the Pbcn structure, or the tetragonal one where the antipolar shift vanishes.", "barrier_meV_per_formula_unit": {"r²SCAN+rVV10": 33.4, "r²SCAN": 29.8, "HSE06": 26.5}, "polarisation_uC_per_cm2": {"r²SCAN+rVV10": 57.4, "r²SCAN": 55.1, "PBEsol": 57.7, "LDA": 59.9}, "steepest_slope_as_a_field_there_and_back_MV_per_cm": {"r²SCAN+rVV10": [8.5, 8.5], "r²SCAN": [7.6, 7.6], "PBEsol": [8.3, 8.3], "LDA": [8.8, 8.7]}, "reversed_state's_energy_meV_per_formula_unit": {"r²SCAN+rVV10": 0.0, "r²SCAN": 0.0, "PBEsol": 0.0, "LDA": 0.0}, "antipolar_shift_near_halfway_A": {"r²SCAN+rVV10": -0.01, "r²SCAN": -0.02, "PBEsol": -0.01, "LDA": -0.01}, "r²SCAN+rVV10": {"polarisation_normal_to_the_film_uC_per_cm2": 34.3, "anions'_mean_travel_against_the_cations_A": 0.603, "effective_charge_of_an_anion_over_that_travel_e": -1.97, "images": {"charge_switched_uC_per_cm2": [0.0, 10.1, 20.0, 29.1, 40.5, 49.9, 57.1, 64.1, 74.2, 85.7, 94.9, 104.8, 114.8], "energy_meV_per_formula_unit": [0.0, 10.3, 27.0, 33.6, 26.0, 15.6, 11.9, 15.0, 25.8, 33.6, 26.9, 10.2, 0.0], "largest_force_left_eV_per_A": 0.06}}, "top": {"r²SCAN+rVV10": {"a_b_c_A": [5.246, 5.051, 5.074], "angles_deg": [87.9, 88.1, 88.1], "volume_per_cation_site_A3": 33.55, "by_element": {"Sn": {"coordination": 5.9, "bond_A": 2.083, "bader_charge_e": 2.6}, "Zr": {"coordination": 6.3, "bond_A": 2.124, "bader_charge_e": 2.69}, "O": {"coordination": 3.2, "bond_A": 2.122, "bader_charge_e": -1.34}}, "mean_anion_shifts_from_fluorite_A": {"tetragonal_along_a": 0.317, "polar_along_c": 0.143, "antipolar_along_c": 0.12}, "mean_stress_in_the_plane_GPa": -6.3}, "gap_eV": {"r²SCAN+rVV10": 4.36, "HSE06": 5.44}}}, "across the cation planes": {"motion": "The threefold oxygens go on through a plane of cations, by the Pbcm structure. That moves charge the opposite way to the other two routes.", "barrier_meV_per_formula_unit": {"r²SCAN+rVV10": 111.0, "r²SCAN": 124.8, "PBEsol": 117.3, "LDA": 112.9, "HSE06": 144.3}, "polarisation_uC_per_cm2": {"r²SCAN+rVV10": 65.7, "r²SCAN": 67.6, "PBEsol": 65.8, "LDA": 65.5}, "steepest_slope_as_a_field_there_and_back_MV_per_cm": {"r²SCAN+rVV10": [12.3, 12.4], "r²SCAN": [13.3, 13.4], "PBEsol": [13.0, 13.1], "LDA": [12.9, 13.0]}, "reversed_state's_energy_meV_per_formula_unit": {"r²SCAN+rVV10": -4.0, "r²SCAN": -4.7, "PBEsol": -3.9, "LDA": -3.6}, "r²SCAN+rVV10": {"polarisation_normal_to_the_film_uC_per_cm2": 39.2, "anions'_mean_travel_against_the_cations_A": 0.668, "effective_charge_of_an_anion_over_that_travel_e": -2.03, "images": {"charge_switched_uC_per_cm2": [0.0, 7.8, 18.3, 32.2, 48.1, 64.5, 83.4, 99.9, 113.4, 123.6, 131.5], "energy_meV_per_formula_unit": [0.0, 6.5, 28.4, 63.6, 97.3, 111.2, 93.7, 56.9, 22.6, 2.0, -4.0], "largest_force_left_eV_per_A": 0.04}}, "top": {"r²SCAN+rVV10": {"a_b_c_A": [5.244, 4.99, 4.976], "angles_deg": [89.7, 89.2, 88.8], "volume_per_cation_site_A3": 32.54, "by_element": {"Sn": {"coordination": 5.9, "bond_A": 2.073, "bader_charge_e": 2.59}, "Zr": {"coordination": 6.1, "bond_A": 2.119, "bader_charge_e": 2.67}, "O": {"coordination": 3.0, "bond_A": 2.103, "bader_charge_e": -1.33}}, "mean_anion_shifts_from_fluorite_A": {"tetragonal_along_a": 0.375, "polar_along_c": 0.62, "antipolar_along_c": 0.62}, "mean_stress_in_the_plane_GPa": -5.3}, "gap_eV": {"r²SCAN+rVV10": 4.42, "HSE06": 5.48}}}}, "easiest_uniform_route": {"r²SCAN+rVV10": "with the layers changing roles or by the tetragonal structure (within 2 meV)", "r²SCAN": "with the layers changing roles", "HSE06": "with the layers changing roles or by the tetragonal structure (within 2 meV)"}, "lowest_free_path_found": {"search": "PET-MAD relaxed 14 paths, towards 3 reversed states. The one that was kept, by its r²SCAN+rVV10 top, began as the route across the cation planes, taken by single rows of oxygen. It has 7 high summits in PET-MAD, of which r²SCAN+rVV10 refined 1.", "barrier_meV_per_formula_unit": {"r²SCAN+rVV10": 23.1, "r²SCAN": 24.5, "PBEsol": 21.9, "LDA": 23.9, "HSE06": 28.0}, "PET-MAD": {"deepest_well_on_the_way_under_both_polar_states_meV_per_formula_unit": 18}, "r²SCAN+rVV10": {"barrier_eV_per_cell": 0.74, "barrier_over_the_lowest_uniform_one": 0.69, "rows_of_oxygen_at_the_top": {"under a fifth of the way": 4, "on their way": 4, "over four fifths of the way": 0}}, "top": {"r²SCAN+rVV10": {"a_b_c_A": [5.198, 5.044, 5.084], "angles_deg": [87.9, 88.6, 88.7], "volume_per_cation_site_A3": 33.28, "by_element": {"Sn": {"coordination": 6.7, "bond_A": 2.115, "bader_charge_e": 2.61}, "Zr": {"coordination": 6.7, "bond_A": 2.134, "bader_charge_e": 2.68}, "O": {"bond_A": 2.129, "bader_charge_e": -1.34}}, "mean_anion_shifts_from_fluorite_A": {"tetragonal_along_a": 0.345, "polar_along_c": 0.423, "antipolar_along_c": 0.427}, "mean_stress_in_the_plane_GPa": -5.4}, "gap_eV": {"r²SCAN+rVV10": 4.27, "HSE06": 5.37}}}, "changes": {"from": "ZrO2 with Sn on 6.25% of the cation sites, as a (111) film at 0% biaxial strain", "the barrier to uniform reversal by the tetragonal structure, in meV per formula unit": {"r²SCAN+rVV10": -4.9, "r²SCAN": -2.5, "HSE06": -10.2, "methods_agree_on_the_sign": "yes among these, but there is no value in PBEsol"}, "the barrier to uniform reversal with the layers changing roles, in meV per formula unit": {"r²SCAN": -7.0, "PBEsol": -7.0, "HSE06": -10.2, "methods_agree_on_the_sign": "yes"}, "the barrier to uniform reversal across the cation planes, in meV per formula unit": {"r²SCAN+rVV10": -22.5, "r²SCAN": -22.4, "PBEsol": -21.0, "LDA": -23.1, "HSE06": -22.9, "methods_agree_on_the_sign": "yes"}, "the barrier on the lowest free path found, in meV per formula unit": {"r²SCAN+rVV10": -12.5, "r²SCAN": -8.9, "PBEsol": -13.4, "LDA": -10.5, "HSE06": -4.0, "methods_agree_on_the_sign": "yes", "note": "The two paths lead to different reversed states, by different routes, which the methods can rank differently."}, "the polarisation that reverses by the tetragonal structure, in μC/cm²": {"r²SCAN+rVV10": 5.0, "r²SCAN": 5.5, "PBEsol": 4.5, "LDA": 4.2, "methods_agree_on_the_sign": "yes"}, "the polarisation that reverses across the cation planes, in μC/cm²": {"r²SCAN+rVV10": -2.9, "r²SCAN": -3.3, "PBEsol": -2.5, "LDA": -2.1, "methods_agree_on_the_sign": "yes"}}, "r²SCAN+rVV10_structure_at_the_top_with_the_layers_changing_roles": {"cell_A": [[10.489, 0.188, 0.181], [0.149, 10.099, 0.181], [0.149, 0.188, 10.145]], "fractional_positions": {"Sn": "0.0120 0.0012 0.0084; 0.2412 0.5086 0.2622", "Zr": "0.0060 0.0005 0.5087; 0.9911 0.2408 0.2558; 0.9889 0.2460 0.7568; 0.0084 0.5018 0.0075; 0.0059 0.5008 0.5098; 0.9877 0.7415 0.2564; 0.9897 0.7476 0.7578; 0.2447 0.0077 0.2636; 0.2434 0.0088 0.7604; 0.2581 0.2521 0.0162; 0.2622 0.2480 0.5123; 0.2432 0.5090 0.7605; 0.2587 0.7503 0.0142; 0.2602 0.7465 0.5113; 0.5039 0.0015 0.0089; 0.5076 0.9990 0.5093; 0.4934 0.2437 0.2579; 0.4893 0.2441 0.7572; 0.5047 0.5011 0.0097; 0.5080 0.4979 0.5099; 0.4917 0.7430 0.2567; 0.4892 0.7437 0.7570; 0.7438 0.0050 0.2622; 0.7442 0.0086 0.7643; 0.7575 0.2499 0.0137; 0.7610 0.2475 0.5140; 0.7435 0.5063 0.2610; 0.7445 0.5083 0.7638; 0.7566 0.7504 0.0143; 0.7597 0.7478 0.5144", "O": "0.1447 0.1316 0.1374; 0.1058 0.1353 0.3877; 0.1435 0.1387 0.6380; 0.1009 0.1377 0.8894; 0.0889 0.3857 0.1588; 0.1702 0.3953 0.4118; 0.0872 0.3951 0.6642; 0.1658 0.3945 0.9114; 0.1433 0.6300 0.1363; 0.1043 0.6364 0.3875; 0.1423 0.6382 0.6375; 0.1032 0.6385 0.8878; 0.0859 0.8870 0.1580; 0.1655 0.8927 0.4129; 0.0856 0.8965 0.6651; 0.1648 0.8946 0.9116; 0.3946 0.1206 0.1387; 0.3554 0.1128 0.3891; 0.3946 0.1155 0.6389; 0.3500 0.1184 0.8893; 0.3387 0.3670 0.1621; 0.4238 0.3506 0.4159; 0.3366 0.3618 0.6586; 0.4157 0.3596 0.9105; 0.3947 0.6199 0.1375; 0.3531 0.6092 0.3863; 0.3943 0.6161 0.6375; 0.3518 0.6171 0.8887; 0.3363 0.8626 0.1599; 0.4173 0.8542 0.4122; 0.3345 0.8599 0.6596; 0.4146 0.8599 0.9100; 0.6443 0.1331 0.1373; 0.6060 0.1327 0.3874; 0.6434 0.1337 0.6371; 0.6011 0.1356 0.8882; 0.5897 0.3901 0.1609; 0.6681 0.3914 0.4117; 0.5887 0.3904 0.6633; 0.6640 0.3935 0.9117; 0.6424 0.6332 0.1369; 0.6040 0.6331 0.3874; 0.6433 0.6335 0.6375; 0.6025 0.6357 0.8881; 0.5859 0.8915 0.1613; 0.6645 0.8902 0.4118; 0.5870 0.8902 0.6625; 0.6626 0.8931 0.9118; 0.8971 0.1069 0.1353; 0.8543 0.1150 0.3880; 0.8950 0.1177 0.6385; 0.8495 0.1239 0.8855; 0.8358 0.3530 0.1640; 0.9216 0.3560 0.4115; 0.8374 0.3636 0.6574; 0.9138 0.3649 0.9087; 0.8940 0.6106 0.1388; 0.8532 0.6143 0.3894; 0.8951 0.6187 0.6390; 0.8529 0.6226 0.8876; 0.8300 0.8506 0.1666; 0.9171 0.8584 0.4095; 0.8366 0.8631 0.6577; 0.9130 0.8677 0.9116"}}, "notes_on_the_results": {"doubts": ["In PBEsol the band by the tetragonal structure settled on another way than in r²SCAN+rVV10, so its top (43.3 meV per formula unit) isn't counted as this route's barrier."]}, "run_times": ["tighter r²SCAN+rVV10 relaxations of the phases in our DFT code, 6 runs (96 atoms): 49 to 88 s each on 8 vCPUs (AMD EPYC, AMD EPYC 9755).", "one route's r²SCAN+rVV10 relaxations and elastic bands in our DFT code, with starts and steps from PET-MAD, 3 runs (96 atoms): 1,093 to 1,155 s each on 8 vCPUs (AMD EPYC 9755).", "a search for paths with PET-MAD, and its r²SCAN+rVV10 saddles in our DFT code, 2 runs (96 atoms): 861 to 1,690 s each on 16 vCPUs (AMD EPYC 9755, Intel Xeon 6975P-C).", "r²SCAN+rVV10 single points in our DFT code, with a search for lower electronic states and Bader charges (96 atoms): 1,582 s on 8 vCPUs (AMD EPYC 9755).", "the phases, bands and saddle relaxed again in r²SCAN, in our DFT code, with steps from PET-MAD (96 atoms): 2,004 s on 8 vCPUs (AMD EPYC 9755).", "tighter r²SCAN relaxations of the phases in our DFT code (96 atoms): 214 s on 8 vCPUs (AMD EPYC 9755).", "r²SCAN single points in our DFT code, with a search for lower electronic states (96 atoms): 930 s on 8 vCPUs (AMD EPYC 9755).", "the phases, bands and saddle relaxed again in PBEsol, in our DFT code, with steps from PET-MAD (96 atoms): 2,067 s on 8 vCPUs (AMD EPYC 9755).", "tighter PBEsol relaxations of the phases in our DFT code (96 atoms): 201 s on 8 vCPUs (AMD EPYC 9755).", "PBEsol single points in our DFT code, with a search for lower electronic states (96 atoms): 186 s on 8 vCPUs (AMD EPYC 9755).", "the phases, bands and saddle relaxed again in LDA, in our DFT code, with steps from PET-MAD (96 atoms): 1,348 s on 8 vCPUs (AMD EPYC 9755).", "tighter LDA relaxations of the phases in our DFT code (96 atoms): 119 s on 8 vCPUs (AMD EPYC 9755).", "LDA single points in our DFT code, with a search for lower electronic states (96 atoms): 148 s on 8 vCPUs (AMD EPYC 9755).", "HSE06 single points in our DFT code, with a search for lower electronic states (96 atoms): 57 s on one H100.", "r²SCAN+rVV10 single points in our DFT code, with a search for lower electronic states and Berry phases (96 atoms): 2,296 s on 8 vCPUs (AMD EPYC 9755).", "r²SCAN single points in our DFT code, with a search for lower electronic states and Berry phases (96 atoms): 2,074 s on 8 vCPUs (AMD EPYC 9755).", "PBEsol single points in our DFT code, with a search for lower electronic states and Berry phases (96 atoms): 614 s on 8 vCPUs (AMD EPYC 9755).", "LDA single points in our DFT code, with a search for lower electronic states and Berry phases (96 atoms): 559 s on 8 vCPUs (AMD EPYC 9755)."]}